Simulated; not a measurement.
{"formula": "VO2", "space_group": "P2_1/c", "property": "surface energy and work function", "of": {"face": "(0 1 0)", "termination": "O, with V at 0.91 Å beneath it as cut"}, "method": {"name": "r²SCAN on a slab", "program": "dft", "known_error": "In our r²SCAN tests on four faces of Fe and Ni, work functions were 0.25 to 1.0 eV too low, and Fe's mean surface energy matched measurement; other magnets' are untested."}, "notes": ["The slab was started in the crystal's magnetic order, and no other was tried at the face.", "The surface stress is rough: in our test on one face of a metal, it went from 0.8 to 1.9 N/m with the mesh and the thickness.", "The moments are sizes, for each element's outermost atoms, however deep those lie. Each is within a sphere whose radius is about 0.4 of its atom's shortest bond, so a change in that bond at the face changes the value by that alone.", "The cut breaks 15.6 V–O (1.87 to 1.98 Å) bonds per nm², for the two new faces together.", "The slab's atoms weren't shaken in DFT, so any distortion that orders the orbitals at the face may have been missed. In our tests with a U on six faces whose ions have a choice of orbitals, shaking lowered two surface energies, by 12 and 23%.", "The slab is bare and stoichiometric. A learned potential (PET-OMat) chose its cut and starting positions, from which r²SCAN relaxed it. A reconstruction may have been missed, and no other thickness was tried.", "The remaining notes are on the crystal's structure and ground state.", "A real form can lie above another if it is made at high pressure or temperature. DFT can also misrank two forms, as r²SCAN puts rutile above anatase, and hcp Co above bcc.", "Without a U, r²SCAN can turn an insulating oxide or halide with moments into a metal.", "r²SCAN can give a metal moments that are too large, or that the real one lacks, and can choose the wrong order."], "caution": "Some of these results are doubtful; see the notes after them.", "structure": {"cell": {"a": 5.345, "b": 4.539, "c": 5.346, "beta": 115.87}, "sites": [["V", "4e", 0.2471, 0.0079, 0.2304], ["O", "4e", 0.1027, 0.7031, 0.3972], ["O", "4e", 0.3999, 0.196, 0.5975]], "relaxed_in": "r²SCAN", "starting_structure": "a measured one from the Crystallography Open Database", "slab": {"atoms": 36, "thickness_A": 13.6, "surface_cell": {"a": 5.34, "b": 5.35, "gamma": 115.9}}}, "values": {"surface_energy_J_per_m2": 0.69, "work_function_eV": 6.17, "tensile_surface_stress_averaged_over_directions_N_per_m": -0.3, "outer_atoms_move_out_from_slab_middle_A": {"O": 0.07}, "moment_within_spheres_of_topmost_atoms_μB": {"V": {"least": 0.3, "greatest": 0.66}}, "their_moment_within_spheres_in_the_crystal_μB": {"V": 0.86}}, "measured": ["Measured on VO2 (P21/c): work function 4.81 eV."], "ground_state": {"method": "r²SCAN", "program": "dft", "energy_above_hull_meV_per_atom": 15, "magnetic_order": "ferromagnetic"}, "notes_on_the_results": {"notes": ["In r²SCAN+U (U = 1 eV on V) the crystal has a gap of 0.51 eV. Here it's relaxed and cut without the U, since our slabs can't be started from the orbitals that it fills with one. The slab's d or f electrons may still have settled in other orbitals than the crystal's, which isn't checked directly.", "The remaining notes are on the crystal's structure and ground state.", "The crystal lies 15 meV per atom above another structure of this formula, a measured one (COD 1530870) in space group C2/m."]}, "run_times": {"this_property": ["The learned potential PET-OMat, first guess at the structure, which DFT may not use (12 atoms): 13 s on 4 vCPUs (AMD EPYC).", "The learned potential PET-OMat, screening and relaxations of candidate slabs, 4 runs: from 1.8 min (at most 96 atoms, 1 face) to 6.5 min (at most 96 atoms, 12 faces) on 16 vCPUs (AMD EPYC), summing to 14 min.", "r²SCAN relaxation in a fixed cell, 3 runs (spin-polarised, cell with vacuum): from 40 min (36 atoms, 49 k-points, 13 steps) to 92 min (72 atoms, 32 k-points, 13 steps) on 16 vCPUs, summing to 2.9 h.", "r²SCAN single point, 6 runs (spin-polarised): from 2.0 min (12 atoms, 1,815 k-points) to 42 min (72 atoms, 72 k-points, cell with vacuum) on 16 vCPUs, summing to 73 min.", "Together these used 70 vCPU-hours.", "These runs were for 3 cuts of its faces together."]}}